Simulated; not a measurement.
{"formula": "Mg2ZrRh4Ge", "space_group": "P4/mmm", "property": "orbital make-up of the electronic states", "method": {"name": "r²SCAN, with Löwdin's projections of the states", "program": "our DFT code", "known_error": "In our tests on 61 crystals, our DFT code and VASP agreed within 0.05 eV on a centre and 1 point on a share nine times in ten, but another choice of orbitals often changes a share by 10 to 60% of itself, and typically moves a centre by 0.1 eV, or by 0.3 for an early metal's d and 0.7 for a metal's p."}, "notes": ["Our DFT code projects the states on free atoms' orbitals, made orthogonal by Löwdin's method, and our own script averages over energy, so counts and shares are approximate.", "A shell's centre is the mean energy of the middle 80% of its filled states, over all its element's atoms, and its marks are the means around their 10% and 90% points. Its count includes its share of the bonds, so a formally empty shell has one too.", "Energies are from the Fermi level, and states are counted down to −12 eV, or −17 for Zr 4d, Ge 4s and Ge 4p. A shell may have gaps between its marks, so its centre is a mean and needn't be a level. Weight in a distant band can pull a mark far out, and the centre too.", "Densities of states are of both spins, and are converged to about 5%, except beside narrow peaks and in dips. Those at the Fermi level are averaged over about 0.1 eV, so beside a steep edge they take in its tail.", "The rest of the states lies in shells that aren't named, such as most elements' outer s, or in no orbital, as between the atoms. Most metals' empty p shells aren't projected on, so their neighbours' counts and shares take in part of that weight."], "values": {"filled_shells": {"Zr 4d": {"electrons_per_atom": 3.0, "centre_eV": -3.36, "lower_mark_eV": -5.0, "upper_mark_eV": -1.2}, "Rh 4d": {"electrons_per_atom": 8.6, "centre_eV": -3.02, "lower_mark_eV": -4.8, "upper_mark_eV": -1.6}, "Ge 4s": {"electrons_per_atom": 1.4, "centre_eV": -10.04, "lower_mark_eV": -10.8, "upper_mark_eV": -5.6}, "Ge 4p": {"electrons_per_atom": 3.0, "centre_eV": -4.51, "lower_mark_eV": -6.4, "upper_mark_eV": -1.4}}, "states_at_the_fermi_level_per_eV_per_atom": 0.24, "mean_states_per_eV_per_atom_in_ranges_from_the_fermi_level": {"−1.5 to 0 eV": 0.31, "−0.3 to 0 eV": 0.18, "0 to 0.3 eV": 0.33, "0 to 1.5 eV": 0.52}, "shares_at_the_fermi_level_percent": {"Rh 4d": 53, "Zr 4d": 13, "Ge 4p": 12, "Ge 4s": 2, "the rest": 20}, "states_at_the_fermi_level_per_eV_per_atom_of_its_element": {"Zr 4d": 0.26, "Rh 4d": 0.26, "Ge 4s": 0.043, "Ge 4p": 0.23}}, "structure": {"cell": {"a": 4.329, "c": 6.39}, "sites": [["Mg", "1a", 0, 0, 0], ["Mg", "1d", 0.5, 0.5, 0.5], ["Zr", "1b", 0, 0, 0.5], ["Rh", "4i", 0, 0.5, 0.2357], ["Ge", "1c", 0.5, 0.5, 0]], "relaxed_in": "r²SCAN", "starting_structure": "a calculated one from the Open Quantum Materials Database"}, "ground_state": {"method": "r²SCAN", "program": "our DFT code", "energy_above_hull_meV_per_atom": 12, "magnetic_order": "none"}, "notes_on_the_results": {"notes": ["Within 1.5 eV of the Fermi level the density of states, per eV and atom and averaged over about 0.1 eV, is highest (0.81) at the lower end of that range. Within 1.5 eV of the Fermi level it is lowest (0.16) at −0.25 eV."]}, "run_times": {"this_property": ["Our DFT code, r²SCAN single point with density of states (8 atoms, 384 k-points, 2,475-point k-mesh for the density of states): 12 s on 16 vCPUs (AMD EPYC)."]}}